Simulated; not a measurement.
{"formula": "Na2Mg5(PO4)4", "space_group": "P-1", "property": "relaxed structure and formation energy", "method": {"name": "r²SCAN", "program": "dft", "known_error": "On oxides and halides in our tests, it missed measured formation enthalpies by 0.07 eV per atom and volumes by 1% on average. Its competing phases and elements may have used any of our builds. Put on one zero, their energies agreed within 0.13 meV per atom in nine of ten, but about one magnetic run in fifty ended in another state."}, "notes": ["A learned potential took the relaxation's first steps, and DFT finished it. No distortion of lower symmetry was looked for, except any that an order of spins or orbitals brings, so the crystal may be unstable against one.", "The hull is built from a list of measured and predicted phases of these elements, in the same method. Most of those were relaxed by a learned potential and then loosely by DFT, which in a few left the potential's cell as it was.", "A label such as Mg1 counts that element's sites, in the structure's order.", "The formation energy is relative to bcc Na, hcp Mg, black P (measured enthalpies usually start from red P or else from white P, which lies higher) and O₂ molecules.", "Our list of phases has no other structure of this formula, so none was compared.", "The gap in r²SCAN is typically 20 to 30% too narrow, by our tests."], "structure": {"cell": {"a": 5.16, "b": 7.915, "c": 8.103, "alpha": 110.57, "beta": 90.43, "gamma": 101.9}, "sites": [["Na", "2i", 0.4355, 0.9646, 0.704], ["Mg", "1a", 0, 0, 0], ["Mg", "2i", 0.0931, 0.2547, 0.7802], ["Mg", "2i", 0.3631, 0.5924, 0.3277], ["P", "2i", 0.1321, 0.2116, 0.4302], ["P", "2i", 0.3817, 0.6982, 0.9708], ["O", "2i", 0.0679, 0.0289, 0.2667], ["O", "2i", 0.1138, 0.754, 0.4684], ["O", "2i", 0.2426, 0.6736, 0.134], ["O", "2i", 0.2587, 0.8303, 0.9145], ["O", "2i", 0.2661, 0.3693, 0.3768], ["O", "2i", 0.3181, 0.2171, 0.9683], ["O", "2i", 0.328, 0.1844, 0.5627], ["O", "2i", 0.3429, 0.5068, 0.8242]], "relaxed_in": "r²SCAN", "before_relaxation": {"source": "a measured one from the Crystallography Open Database", "space_group": "P-1", "cell": {"a": 5.16, "b": 7.923, "c": 8.124, "alpha": 110.71, "beta": 90.41, "gamma": 101.92}, "sites": [["Na", "2i", 0.4379, 0.9624, 0.7051], ["Mg", "1a", 0, 0, 0], ["Mg", "2i", 0.0937, 0.2553, 0.7812], ["Mg", "2i", 0.3639, 0.5908, 0.3287], ["P", "2i", 0.1305, 0.2125, 0.4299], ["P", "2i", 0.3801, 0.6977, 0.973], ["O", "2i", 0.0668, 0.0298, 0.2667], ["O", "2i", 0.1149, 0.7523, 0.4702], ["O", "2i", 0.243, 0.6729, 0.1354], ["O", "2i", 0.2561, 0.8297, 0.9183], ["O", "2i", 0.2674, 0.369, 0.3764], ["O", "2i", 0.3205, 0.2169, 0.9669], ["O", "2i", 0.325, 0.1859, 0.5623], ["O", "2i", 0.342, 0.5076, 0.8261]]}}, "values": {"formation_energy_eV_per_atom": -2.778, "energy_above_hull_meV_per_atom": 0, "cohesive_energy_eV_per_atom": 5.36, "band_gap_eV": 5.9, "gap_is_direct": false, "least_direct_gap_eV": 5.91, "density_g_per_cm3": 3.01, "volume_Å3_per_atom": 11.19, "magnetic_order": "none", "dimensions_of_bonding": 3, "is_polar": false, "nearest_neighbours_Å": {"P–O": 1.5, "Mg–O": 1.91, "Na–O": 2.4}, "neighbours": {"Na": "8 O at 2.40 to 2.84 Å [2 more O at 3.17 to 3.20 Å]", "Mg1 and Mg2": "6 O at 1.99 to 2.25 Å [MgO₆ octahedron, uneven bonds, angles 68 to 113°]", "Mg3": "5 O at 1.91 to 2.07 Å [distorted MgO₅ trigonal bipyramid]", "P1 and P2": "4 O at 1.50 to 1.57 Å", "O1 and O7": "1 P at 1.55 to 1.57 Å, 2 Mg at 2.04 to 2.12 Å and 2 Na at 2.53 to 2.62 Å", "O2 and O6": "1 P at 1.54 to 1.56 Å, 2 Mg at 2.05 to 2.25 Å and 1 Na at 2.40 to 2.54 Å", "O3": "1 P at 1.56 Å, 2 Mg at 1.99 and 2.03 Å and 1 Na at 2.84 Å", "O4": "1 P at 1.52 Å, 1 Mg at 2.04 Å and 1 Na at 2.40 Å", "O5": "1 P at 1.50 Å and 1 Mg at 1.91 Å", "O8": "1 P at 1.53 Å and 2 Mg at 2.05 and 2.07 Å"}, "shortest_distances_of_other_pairs_Å": {"Na–P": 2.89, "Na–Mg": 3.08, "Mg–Mg": 3.08, "Na–Na": 3.59}, "lowest_mixture_of_other_formulas": [{"formula": "NaMgPO4", "space_group": "P2_12_12_1", "share_of_atoms": 0.518, "formation_energy_eV_per_atom": -2.704, "structure_is_from": "the Materials Project"}, {"formula": "Mg3(PO4)2", "space_group": "P2_1/c", "share_of_atoms": 0.481, "formation_energy_eV_per_atom": -2.855, "structure_is_from": "the Materials Project"}], "energy_above_that_mixture_meV_per_atom": -1}, "measured": ["Measured at 297 K: a = 5.160 Å, b = 7.923 Å, c = 8.124 Å, α = 110.71°, β = 90.41° and γ = 101.92° (Yamakawa et al., Acta Crystallographica C, 1994; COD 2009861). The relaxed volume is 0.3% smaller. In the measured cell, the relaxed fractional coordinates put every atom within 0.04 Å of its measured place.", "Measured: volume 11.21 Å³/atom (297 K, diffraction)."], "notes_on_the_results": {"notes": ["Through its 8 O, Na shares faces with 2 Mg, edges with 1 Na, 3 Mg and 3 P, and corners with 2 Na, 3 Mg and 2 P. Through its 6 O, Mg1 shares faces with 2 Na, edges with 2 Mg, and corners with 2 Na and 6 P. Through its 6 O, Mg2 shares a face with 1 Na, edges with 1 Na, 3 Mg and 1 P, and corners with 2 Na and 4 P. Through its 5 O, Mg3 shares edges with 2 Na and 2 Mg, and corners with 5 P. Through its 4 O, P1 shares edges with 2 Na and 1 Mg, and corners with 1 Na and 5 Mg. Through its 4 O, P2 shares an edge with 1 Na, and corners with 1 Na and 7 Mg.", "The relaxed crystal is itself among the listed phases, one from the Materials Project, and the Materials Project or the COD lists a sample in its space group.", "No moments survive from a start with parallel spins.", "The band gap is indirect, from the zone-boundary point k = (0, 0, 0.5) to Γ. The least direct gap lies at Γ. Here k is in the reciprocal axes of the conventional cell."]}, "run_times": {"relaxation_and_ground_state": ["The learned potential PET-MAD, first guess at the structure, which DFT may not use (27 atoms): 18 s on 4 vCPUs (AMD EPYC).", "r²SCAN single point, 2 runs (27 atoms): 11 s (36 k-points, spin-polarised) and 15 s (140 k-points) on 16 vCPUs (AMD EPYC).", "r²SCAN relaxation (27 atoms, 36 k-points, 5 steps): 11 s on 16 vCPUs (AMD EPYC).", "r²SCAN single point with band energies, 2 runs (27 atoms, 36 k-points): 13 s (bands at 44 k-points) and 28 s (bands at 149 k-points) on 16 vCPUs (AMD EPYC).", "Together these used 22 vCPU-minutes."]}}